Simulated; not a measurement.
{"formula": "PbPd2O4", "space_group": "I4_1/a", "property": "orbital make-up of the electronic states", "method": {"name": "r²SCAN, with Löwdin's projections of the states", "program": "our DFT code", "known_error": "In our tests on 61 crystals, our DFT code and VASP agreed within 0.05 eV on a centre and 1 point on a share nine times in ten, but another choice of orbitals often changes a share by 10 to 60% of itself, and typically moves a centre by 0.1 eV, or by 0.3 for an early metal's d and 0.7 for a metal's p."}, "notes": ["Our DFT code projects the states on free atoms' orbitals, made orthogonal by Löwdin's method, and our own script averages over energy, so counts and shares are approximate.", "A shell's centre is the mean energy of the middle 80% of its filled states, over all its element's atoms, and its marks are the means around their 10% and 90% points. Its count includes its share of the bonds, so a formally empty shell has one too.", "What a shell has below the lowest energy that is counted, as in the 2s bands of N, O and F, is left out, so its count can be short.", "Energies are from the Fermi level, and states are counted down to −12 eV, or −17 for Pb 6s. A shell may have gaps between its marks, so its centre is a mean and needn't be a level. Weight in a distant band can pull a mark far out, and the centre too.", "Densities of states are of both spins, and are converged to about 5%, except beside narrow peaks and in dips. Those at the Fermi level are averaged over about 0.1 eV, so beside a steep edge they take in its tail.", "The rest of the states lies in shells that aren't named, such as most elements' outer s, or in no orbital, as between the atoms. Most metals' empty p shells aren't projected on, so their neighbours' counts and shares take in part of that weight.", "These states are calculated without spin–orbit coupling, which would split Pb 6p."], "caution": "The crystal's structure or ground state is in some doubt; see the notes after the results.", "values": {"filled_shells": {"Pb 6s": {"electrons_per_atom": 1.4, "centre_eV": -7.14, "lower_mark_eV": -9.0, "upper_mark_eV": -2.0}, "Pb 6p": {"electrons_per_atom": 0.9, "centre_eV": -4.85, "lower_mark_eV": -6.9, "upper_mark_eV": -1.6}, "Pd 4d": {"electrons_per_atom": 8.4, "centre_eV": -3.06, "lower_mark_eV": -6.3, "upper_mark_eV": -1.1}, "O 2p": {"electrons_per_atom": 4.8, "centre_eV": -4.38, "lower_mark_eV": -7.0, "upper_mark_eV": -1.6}}, "states_at_the_fermi_level_per_eV_per_atom": 0.45, "mean_states_per_eV_per_atom_in_ranges_from_the_fermi_level": {"−1.5 to 0 eV": 0.51, "−0.3 to 0 eV": 0.32, "0 to 0.3 eV": 0.32, "0 to 1.5 eV": 0.21}, "shares_at_the_fermi_level_percent": {"Pd 4d": 55, "O 2p": 30, "Pb 6s": 7, "Pb 6p": 1, "the rest": 7}, "states_at_the_fermi_level_per_eV_per_atom_of_its_element": {"Pb 6s": 0.22, "Pb 6p": 0.02, "Pd 4d": 0.87, "O 2p": 0.24}}, "structure": {"origin_choice": 2, "cell": {"a": 5.83, "c": 10.066}, "sites": [["Pb", "4a", 0, 0.25, 0.125], ["Pd", "8d", 0, 0, 0.5], ["O", "16f", 0.1612, 0.0532, 0.3265]], "relaxed_in": "r²SCAN", "starting_structure": "a calculated one from the Materials Project"}, "ground_state": {"method": "r²SCAN", "program": "our DFT code", "energy_above_hull_meV_per_atom": 1, "magnetic_order": "none"}, "notes_on_the_results": {"notes": ["Within 1.5 eV of the Fermi level the density of states, per eV and atom and averaged over about 0.1 eV, is highest (1.49) at the lower end of that range. Unaveraged, it is under 0.002, as in a gap or a very light band, from about +0.83 to +1.08 eV.", "The remaining notes are on the crystal's structure and ground state.", "Learned potentials relaxed some other structures of this formula and put them higher, and DFT didn't calculate them, so one may still be lower."]}, "run_times": {"this_property": ["Our DFT code, r²SCAN single point with density of states (14 atoms, 7×7×7 k-mesh, 13×13×13 k-mesh for the density of states): 21 s on 16 vCPUs (AMD EPYC)."]}}